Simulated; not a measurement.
{"property": "capture of carriers at a defect's level", "host": "α-quartz SiO₂", "formula": "SiO2", "space_group": "P3_221", "defect": "As on a site of Si next to C on a site of Si", "symbol": "As_Si–C_Si", "level": "(+1/0)", "method": "Every value is calculated by DFT, and not measured, in our plane-wave PAW DFT code. Each is under its method's name: the screened hybrid HSE06; DD-r²SCAN, which is r²SCAN with a share of 1/ε∞ = 0.417 of unscreened exact exchange; the middle-range hybrid HISS; or plain r²SCAN, whose gap is too narrow. The cell has 144 sites, on r²SCAN's lattice, with one mean-value k-point and smooth cutoffs centred on 510 eV (HSE06 and HISS) and 540 eV (DD-r²SCAN and r²SCAN). Each charge's start came from a search of many sites, shapes and spins in r²SCAN and HSE06, on an earlier build. HSE06 relaxed those starts. To find two states that a downhill path joins, one charge's structure is then given the other charge and relaxed. Each method relaxed both states at those spins, and followed each along the line through the minima, with closed shells kept unpolarised. Lower electronic states were searched for at both minima's structures, and not at the other points. The points take a looser SCF tolerance than the default, which moved a test's energy by under 0.2 meV. Where the carrier leaves its orbital on the defect, the difference of the two curves is extended as a straight line. Levels have Kumagai and Oba's correction (Phys. Rev. B 89, 195205), and count from that method's own band edges. The ions beyond the cell are added, as a second vibration that a point charge displaces, to the relaxation energies, Huang–Rhys factors, light, barriers and cross-sections. Cross-sections follow Alkauskas, Yan and Van de Walle (Phys. Rev. B 90, 075202), on each method's anharmonic curves. All take HSE06's electron–phonon coupling with the bands within 26 meV of the edge, uncorrected for the cell's charge, and a point charge's Sommerfeld factor at HSE06's harmonic mean mass. That analysis is by our own code. There is no spin–orbit coupling, dispersion term, vibrational entropy or narrowing of the gap by vibrations.", "lab_check": {"result": "This kind missed most of the marks that were set before it was compared with measurements. Only its levels passed. The figures are HSE06's, mostly for Si, Ge and GaN, and no gate oxide or silicon nitride was checked.", "levels": "Passed in HSE06 and DD-r²SCAN, and missed in the other two. 55 of 57 were found, and missed by 0.13 eV on average (10% of the gap), and by up to 0.67. DD-r²SCAN's missed by 0.13, HISS's by 0.18 and r²SCAN's by 0.28. Differences within a host missed by 0.14 eV, which is 90% of their mean size, though those over 0.2 eV had the right sign in 93% of pairs. The only three in oxides (Ga₂O₃ and ZnO) were all about 0.4 eV too shallow (34 to 71% of their depth). HSE06's gaps of GaN and AlN are 8% too narrow, and the other hybrids' 5 to 16% too wide. Oxides' gaps may be further off.", "relaxation_energies": "Missed. 20 were too large by 0.17 eV on average (53% of the measured mean), as an offset and not a factor, and the other hybrids' were larger still. In GaN about 0.07 eV of that comes from how the measured ones are defined. Changes within a host were good to 28%, and those over 0.1 eV had the right sign in 96% of pairs. Ten phonon energies were 37% too low, largely as they leave out the ions beyond the cell.", "light": "Missed. All 16 energies were too low, by 0.45 eV on average (17%; DD-r²SCAN's missed by 12% and HISS's by 11%) and by up to 1.3 in ZnO, though changes over 0.2 eV within a host all had the right sign. Ten widths in GaN were within 11% on average, but their order was unreliable.", "cross_sections": "Missed badly. 30 of 44 got a value. The 16 that release under three times their relaxation energy were off by a median factor of 10, and by up to 10⁵. The other 14 were off by a median factor of about 6,000, and by up to 10¹⁰ or more, nearly all too low, as were all 7 at attractive centres.", "barriers": "Missed. The cross-sections' own had a value for only 11, which missed by 0.02 eV on average, or as much as their size. Of the 16 classical barriers on the curves, 8 were under 0.1 eV, and the rest were 0.12 to 2.3 eV. So a high barrier or a small cross-section here doesn't show that the real capture is slow."}, "known_error": "A random sample, of 69 levels of 25 defects, was repeated in HSE06 in a cell about twice as large, at one k-point. In gaps over 2 eV the levels moved by 0.3% of the gap on average, the relaxation energies by 1.5% of their mean and the barriers by 5% of theirs. In narrower gaps those were 1.3%, 7% and 27%, the last mostly in a few cases. Cross-sections typically moved under twofold, but at worst by over 10⁵ (in Ge). By the later, fuller set of those repeats, about one in nine distances between the minima, and one in seven Huang–Rhys factors, moved by 10% or more. Searching 26 crossings in all coordinates changed their barriers by about 20% of their mean, and lowered 5 by over 0.1 eV. In a small cell, VASP's HSE06 repeated 172 sums of the two relaxation energies to 0.3% of their mean in the wider gaps, and to 0.5% in the narrower. In one more it ended in another electronic state, and was 55% higher. A barrier that rests on an extended curve is rough. Searching 61 defects again, with three times the random moves, found a lower state at 7 of their 183 stable charges (4%).", "definitions": "Q is the mass-weighted distance along the straight line from the higher charge's minimum (x = 0) to the lower's (x = 1). A charge's relaxation energy is its energy at the other's structure above its own minimum. Its phonon energy is from the cell's curvature along Q about that minimum, and its Huang–Rhys factor counts the phonons in its relaxation. A barrier on the curves is the least classical energy at which the two states meet, with the carrier at its band's edge. Tunnelling or a crossing off the line can make a real activation energy far lower, and a repulsive centre's field adds to it. Marcus's is (released − λ)²/4λ, for the mean relaxation energy λ, where the two are within twofold. A capture is inverted if it releases more than the final charge's relaxation energy. Light's energies are vertical ones, between the level and that band's edge. They're given where they lie in the gap and both charges keep the carrier on the defect, and don't show that it glows. A width is at half height, for a Gaussian. It takes one vibration along the line for all those in the cell, and so is narrower than they would give wherever soft and stiff ones both take part. A cross-section is for direct capture by many phonons alone, into one final structure, and is the coefficient over √(3kT/m), with the density-of-states mass. It leaves out capture through excited or hydrogen-like states, other vibrations, Auger capture and light, so a real one can be far larger. The carrier is taken to be in its band, though many oxides trap holes by themselves. A host's atom between the sites, with an empty site beside it, has sometimes just swung aside by about 1 Å, with its bonds whole. A small v is a vacancy.", "notes_with_values_in_HSE06_unless_they_name_another_method": ["Some of these results are doubtful; see the notes after them."], "band_gap_eV": {"HSE06": 7.82, "DD-r²SCAN": 10.58, "HISS": 8.97, "r²SCAN": 6.61}, "level_above_valence_band_eV": {"HSE06": 5.57, "DD-r²SCAN": 7.16, "HISS": 6.25, "r²SCAN": 4.61}, "distance_between_the_minima_u½Å": {"HSE06": 3.19, "DD-r²SCAN": 3.49, "HISS": 3.42, "r²SCAN": 3.02}, "longest_move_of_an_atom_Å": {"HSE06": 0.37, "DD-r²SCAN": 0.41, "HISS": 0.4, "r²SCAN": 0.34}, "part_of_each_relaxation_energy_from_ions_beyond_the_cell_eV": 0.33, "states": [{"charge": 1, "net_spin_μB": 0, "structure_in_HSE06": "One As lies on a 4-fold site of Si, with 4 O at 1.60 to 1.71 Å. One C lies 0.68 Å from a 4-fold site of Si, with 3 O at 1.27 to 1.28 Å. Those two atoms are 3.70 Å apart.", "relaxation_energy_eV": {"HSE06": 2.33, "DD-r²SCAN": 2.63, "HISS": 2.52, "r²SCAN": 2.2}, "phonon_energy_meV": {"HSE06": 40, "DD-r²SCAN": 40, "HISS": 39, "r²SCAN": 41}, "Huang_Rhys_factor": {"HSE06": 52.0, "DD-r²SCAN": 61.0, "HISS": 58.0, "r²SCAN": 48.0}}, {"charge": 0, "net_spin_μB": 1, "structure_in_HSE06": "One As lies on a 4-fold site of Si, with 4 O at 1.60 to 1.71 Å. One C lies 0.45 Å from a 4-fold site of Si, with 3 O at 1.36 Å. Those two atoms are 3.57 Å apart.", "relaxation_energy_eV": {"HSE06": 1.7, "DD-r²SCAN": 1.93, "HISS": 1.83, "r²SCAN": 1.53}, "phonon_energy_meV": {"HSE06": 42, "DD-r²SCAN": 41, "HISS": 41, "r²SCAN": 43}, "Huang_Rhys_factor": {"HSE06": 35.0, "DD-r²SCAN": 41.0, "HISS": 40.0, "r²SCAN": 31.0}}], "electron_capture": {"reaction": "As_Si–C_Si(+1) + e⁻ → As_Si–C_Si(0)", "centre": "attractive", "energy_released_eV": {"HSE06": 2.25, "DD-r²SCAN": 3.42, "HISS": 2.73, "r²SCAN": 2.0}, "barrier_rests_on_an_extended_curve_in": "HSE06 and r²SCAN", "barrier_on_the_curves_eV": {"DD-r²SCAN": "not found, as the level stops moving", "HISS": "not found, as the level stops moving", "r²SCAN": 0.09}, "Marcus's_barrier_eV": {"HSE06": 0.01, "DD-r²SCAN": 0.14, "HISS": 0.04, "r²SCAN": 0.0}, "emitted_light_eV": {"HSE06": 0.55, "DD-r²SCAN": 1.49, "HISS": 0.9, "r²SCAN": 0.47}, "its_width_at_0_K_eV": {"DD-r²SCAN": 0.57, "HISS": 0.58}, "absorbed_light_that_frees_the_carrier_eV": {"HSE06": 4.58, "DD-r²SCAN": 6.05, "HISS": 5.25, "r²SCAN": 4.2}, "doubts_on_the_cross_section": "With the coupling at As_Si–C_Si(+1) instead, HSE06 gives 2.3e-15 cm². A value over 8.7e-14 cm² passes what s-wave scattering allows at 300 K, so it only shows that the capture is very fast.", "direct_multiphonon_cross_section_at_300_K_cm²": {"HSE06": 1e-13, "r²SCAN": 1.3e-13}, "in_HSE06": {"coupling_eV_per_u½Å": 0.042, "coupling_taken_at": "As_Si–C_Si(0)", "Sommerfeld_factor_at_300_K": 25.0, "coefficient_at_300_K_cm³_per_s": 1.7e-06, "cross_section_cm²": {"150 K": 1.7e-13, "450 K": 8.6e-14}, "its_activation_energy_near_300_K_eV": -0.01}}, "hole_capture": {"reaction": "As_Si–C_Si(0) + h⁺ → As_Si–C_Si(+1)", "centre": "neutral", "energy_released_eV": {"HSE06": 5.57, "DD-r²SCAN": 7.16, "HISS": 6.25, "r²SCAN": 4.61}, "barrier_on_the_curves_eV": {"DD-r²SCAN": "over 2.5"}, "Marcus's_barrier_eV": {"HSE06": 1.57, "DD-r²SCAN": "over 2.5", "HISS": 1.91, "r²SCAN": 1.01}, "emitted_light_eV": {"HSE06": 3.24, "DD-r²SCAN": 4.53, "HISS": 3.73, "r²SCAN": 2.4}, "its_width_at_0_K_eV": {"HSE06": 0.81, "DD-r²SCAN": 0.84, "HISS": 0.83, "r²SCAN": 0.79}, "absorbed_light_that_frees_the_carrier_eV": {"HSE06": 7.27, "DD-r²SCAN": 9.09, "HISS": 8.08, "r²SCAN": 6.14}, "direct_multiphonon_cross_section_at_300_K_cm²": {"HSE06": "under 1e-24", "DD-r²SCAN": "under 1e-24", "HISS": "under 1e-24", "r²SCAN": 2.9e-22}, "in_HSE06": {"coupling_eV_per_u½Å": 0.0093, "coupling_taken_at": "As_Si–C_Si(+1)", "Sommerfeld_factor_at_300_K": 1.0}}, "agreement_between_methods": {"the_level_lies": {"in the gap's upper half": "HSE06, DD-r²SCAN, HISS and r²SCAN"}, "the_lower_barrier_on_the_curves_is": {"the electron's": "HSE06 and r²SCAN"}, "the_electron's_capture_is": {"inverted": "HSE06, DD-r²SCAN, HISS and r²SCAN"}, "the_hole's_capture_is": {"inverted": "HSE06, DD-r²SCAN, HISS and r²SCAN"}, "range_of_λ_among_the_hybrids_as_percent_of_its_mean": 12}, "atoms_in_HSE06": {"orbital_that_takes_the_carrier": "By Löwdin's projections at x = 0.5 and one k-point, which can make like atoms differ, it has 55% on C1 (mostly p), 10% on O2 (mostly p), 9% on O1 (mostly p) and 9% on O3 (mostly p), and 0% on the half of the atoms that is furthest from the defect.", "bonds_and_near_distances_that_change_most_Å_from_+1_to_0": ["O1–C1 1.270 → 1.358", "O2–C1 1.277 → 1.358", "O3–C1 1.280 → 1.358", "Si2–O2 1.704 → 1.628", "Si1–O3 1.696 → 1.621", "Si3–O1 1.692 → 1.631"], "columns": "atom | place at x = 0, in Å from the defect's middle | move to x = 1, in Å | moments at x = 0 and 1, in μB | Bader charges likewise", "nearest_atoms": ["As1 | -1.44 0.24 -1.13 | -0.04 0.06 -0.07 | 0.00 0.01 | 2.98 2.95", "C1 | 1.44 -0.24 1.13 | -0.15 0.03 -0.14 | 0.00 0.57 | 2.52 1.84", "O1 | 2.37 -0.32 0.27 | 0.12 0.00 0.11 | 0.00 0.10 | -1.43 -1.45", "O2 | 0.78 -1.30 1.38 | 0.07 -0.10 0.09 | 0.00 0.11 | -1.41 -1.44", "O3 | 1.23 0.80 1.85 | -0.05 0.00 0.05 | 0.00 0.10 | -1.41 -1.45", "O4 | 0.05 0.57 -0.64 | -0.04 0.23 -0.29 | 0.00 0.04 | -1.16 -1.13", "O5 | -2.26 1.59 -1.74 | -0.24 -0.05 -0.01 | 0.00 0.00 | -1.46 -1.47", "O6 | -2.47 -0.36 0.08 | 0.06 0.04 0.02 | 0.00 0.00 | -1.45 -1.44", "O7 | -1.55 -0.95 -2.35 | -0.05 -0.03 0.01 | 0.00 0.00 | -1.44 -1.44", "Si1 | 2.07 2.14 2.45 | -0.05 -0.07 -0.01 | 0.00 0.02 | 3.35 3.34", "Si2 | -0.35 -1.96 2.47 | 0.04 -0.01 -0.01 | 0.00 0.02 | 3.35 3.35", "Si3 | 3.34 0.17 -1.02 | -0.03 -0.04 0.07 | 0.00 0.01 | 3.35 3.35"]}, "curves_in_HSE06": {"columns": "x | Q in u½Å | the cell's energy in eV above its own minimum, of As_Si–C_Si(+1) | of As_Si–C_Si(0). Brackets mark a point that the curve leaves out, as one charge's electrons are changing their state there or before it, and a dash one that wasn't obtained.", "points": ["-1.13 | -3.61 | 2.612 | –", "-0.84 | -2.67 | 1.407 | –", "-0.55 | -1.76 | 0.602 | –", "-0.26 | -0.85 | 0.139 | (1.790)", "0.00 | 0.00 | 0.000 | 1.368", "0.25 | 0.80 | 0.124 | 0.903", "0.50 | 1.60 | 0.500 | 0.456", "0.75 | 2.39 | 1.127 | 0.125", "1.00 | 3.19 | 2.002 | 0.000", "1.27 | 4.05 | 3.202 | 0.163", "1.51 | 4.83 | 4.499 | 0.607", "1.77 | 5.66 | 6.081 | 1.397", "2.05 | 6.56 | 7.951 | 2.587"]}, "host_crystal": {"primitive_cell_Å": ["4.9192 0.0000 0.0000", "-2.4596 4.2602 0.0000", "0.0000 0.0000 5.4160"], "supercell_matrix": [[-2, 1, 0], [-2, -3, 0], [2, 1, 2]], "nearest_image_Å": 13, "means_over_directions_in_r²SCAN": {"optical_permittivity": 2.4, "static_permittivity": 4.5, "mean_longitudinal_optical_phonon_meV": 124}, "masses_of_one_band_and_valley_in_HSE06": {"electron": {"density_of_states": 0.49, "harmonic_mean": 0.49}, "hole": {"density_of_states": 4.2, "harmonic_mean": 3.0}}}, "notes_on_the_results": {"notes_with_values_in_HSE06_unless_they_name_another_method": ["This As_Si–C_Si(0) lies 1.36 eV above the lowest that was found at that charge, and so is metastable. The level between the two charges' lowest states is at 4.22 eV from the valence band's edge.", "As_Si–C_Si(0) is never the lowest charge (a negative U), by at least 0.35 eV: +1 and -1 are equal at 3.87 eV from the valence band's edge.", "In DD-r²SCAN and HISS the level stops moving along the line before it reaches the conduction band. An excited state, which an extended curve may follow, or other motions could still take it there, so this doesn't show that electrons are captured slowly.", "A level that involves a strongly relaxed state can depend on the cell. "]}, "run_times": ["HSE06 relaxation and search for lower electronic states in our DFT code, 4 runs (144 atoms): 17 to 32 s each on one H100.", "HSE06 in our DFT code: both charges' relaxations, the points of both curves, and the searches for lower electronic states (144 atoms): 126 s on one H100.", "HSE06 relaxation of the perfect supercell, and band edges in the primitive cell, in our DFT code (144 atoms): 15 s on one H200.", "HSE06 electron–phonon couplings with the band edges in our DFT code (144 atoms): 110 s on one H100.", "DD-r²SCAN in our DFT code: both charges' relaxations, the points of both curves, and the searches for lower electronic states (144 atoms): 192 s on one H100.", "DD-r²SCAN relaxation of the perfect supercell, and band edges in the primitive cell, in our DFT code (144 atoms): 14 s on one H200.", "HISS in our DFT code: both charges' relaxations, the points of both curves, and the searches for lower electronic states (144 atoms): 170 s on one H100.", "HISS relaxation of the perfect supercell, and band edges in the primitive cell, in our DFT code (144 atoms): 24 s on one H200.", "r²SCAN in our DFT code: both charges' relaxations, the points of both curves, and the searches for lower electronic states (144 atoms): 534 s on 32 vCPUs (AMD EPYC 9755).", "r²SCAN relaxation of the perfect supercell, and band edges in the primitive cell, in our DFT code (144 atoms): 10 s on 32 vCPUs (AMD EPYC)."]}